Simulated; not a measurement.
{"formula": "FrCu3S2", "space_group": "P-3m1", "property": "spin–orbit splittings at the band edges", "method": {"name": "r²SCAN with spin–orbit coupling", "program": "dft", "known_error": "In our tests on 11 semiconductors with no atom heavier than tellurium, r²SCAN's split-off energies were typically 5% under the measured ones (in Carrier and Wei, arXiv:cond-mat/0403409), while its gaps are usually too narrow, and its spin splittings have had only one test against measurement (Sakano et al., arXiv:1205.3005)."}, "notes": ["The bands, and so the gap, were made self-consistent with spin–orbit coupling, with no atom moved.", "The crystal has an inversion, which with time reversal keeps every level twofold, so no band's spins are split.", "The remaining notes are on the crystal's structure and ground state.", "Nearly all the compounds of Fr from which the hull is built are copies of like elements' compounds, so a missing competing phase is likelier than usual.", "r²SCAN+rVV10 puts Cu's and Ag's filled d levels too high, so such a compound's gap is typically 0.6 to 1.1 eV too narrow, and can close."], "values": {"r²SCAN_gap_without_the_coupling_eV": 1.74, "r²SCAN_gap_with_the_coupling_eV": 1.72, "valence_top_at": "A", "conduction_bottom_at": "M", "valence_spin_splitting_meV": 0, "valence_spin_splitting_coefficient_α_eV_Å": 0, "conduction_spin_splitting_meV": 0, "conduction_spin_splitting_coefficient_α_eV_Å": 0}, "structure": {"cell": {"a": 5.321, "c": 6.667}, "sites": [["Fr", "1a", 0, 0, 0], ["Cu", "3f", 0.5, 0, 0.5], ["S", "2d", "1/3", "2/3", 0.2732]], "relaxed_in": "r²SCAN+rVV10", "starting_structure": "a guess, made by putting other elements into another crystal's structure, with its cell estimated from like compounds, by learned potentials and a fit to DFT's volumes"}, "ground_state": {"method": "r²SCAN+rVV10", "program": "dft", "energy_above_hull_meV_per_atom": 11, "magnetic_order": "none"}, "notes_on_the_results": {"notes": ["Without the coupling, neither edge is a threefold level that lies clear of the other bands, so no split-off energy is given."]}, "run_times": {"this_property": ["r²SCAN single point, 2 runs (6 atoms): 8 s (72 k-points) and 14 s (288 k-points) on 4 vCPUs (Intel Xeon).", "r²SCAN single point with band energies, 2 runs (6 atoms, 72 k-points): 10 s (bands at 12 k-points) and 22 s (bands at 60 k-points) on 4 vCPUs (Intel Xeon).", "r²SCAN+SOC single point with band energies (6 atoms, 72 k-points, with a search for the band edges over many further k-points): 83 s on 16 vCPUs (Intel Xeon).", "Together these used 26 vCPU-minutes."]}}